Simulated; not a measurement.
{"formula": "Ca3NiZn", "space_group": "C2/m", "property": "orbital make-up of the electronic states", "method": {"name": "r²SCAN, with Löwdin's projections of the states", "program": "our DFT code", "known_error": "In our tests on 61 crystals, our DFT code and VASP agreed within 0.05 eV on a centre and 1 point on a share nine times in ten, but another choice of orbitals often changes a share by 10 to 60% of itself, and typically moves a centre by 0.1 eV, or by 0.3 for an early metal's d and 0.7 for a metal's p."}, "notes": ["Our DFT code projects the states on free atoms' orbitals, made orthogonal by Löwdin's method, and our own script averages over energy, so counts and shares are approximate.", "A shell's centre is the mean energy of the middle 80% of its filled states, over all its element's atoms, and its marks are the means around their 10% and 90% points. Its count includes its share of the bonds, so a formally empty shell has one too.", "In our tests against measurement (in arXiv:1505.05245 and arXiv:2007.11150), r²SCAN put the d states of Zn and Cd 1.6 to 3.2 eV too high.", "Energies are from the Fermi level, and states are counted down to −12 eV, or −17 for Zn 3d. A shell may have gaps between its marks, so its centre is a mean and needn't be a level. Weight in a distant band can pull a mark far out, and the centre too.", "Densities of states are of both spins, and are converged to about 5%, except beside narrow peaks and in dips. Those at the Fermi level are averaged over about 0.1 eV, so beside a steep edge they take in its tail.", "The rest of the states lies in shells that aren't named, such as most elements' outer s, or in no orbital, as between the atoms. Most metals' empty p shells aren't projected on, so their neighbours' counts and shares take in part of that weight.", "The empty d shell of Ca is projected on for the shares, and not for the counts.", "The d shell of Ca is wide enough to take in part of the neighbours' states, so its weight at the Fermi level can be too high."], "structure": {"cell": {"a": 10.259, "b": 6.441, "c": 8.946, "beta": 116.37}, "sites": [["Ca", "4i", 0.0242, 0, 0.2323], ["Ca", "4i", 0.2914, 0, 0.6722], ["Ca", "4i", 0.3113, 0, 0.1299], ["Ni", "4g", 0, 0.3227, 0], ["Zn", "4h", 0, 0.3077, 0.5]], "relaxed_in": "r²SCAN", "starting_structure": "a calculated one from the Alexandria database"}, "values": {"filled_shells": {"Ni 3d": {"electrons_per_atom": 9.1, "centre_eV": -1.52, "lower_mark_eV": -2.2, "upper_mark_eV": -0.9}, "Zn 3d": {"electrons_per_atom": 10.0, "centre_eV": -7.32, "lower_mark_eV": -7.6, "upper_mark_eV": -7.1}}, "states_at_the_fermi_level_per_eV_per_atom": 0.65, "mean_states_per_eV_per_atom_in_ranges_from_the_fermi_level": {"−1.5 to 0 eV": 1.1, "−0.3 to 0 eV": 0.59, "0 to 0.3 eV": 0.74, "0 to 1.5 eV": 0.88}, "shares_at_the_fermi_level_percent": {"Ca 3d": 49, "Ni 3d": 11, "the rest": 39}, "states_at_the_fermi_level_per_eV_per_atom_of_its_element": {"Ca 3d": 0.53, "Ni 3d": 0.36, "Zn 3d": 0.007}}, "ground_state": {"method": "r²SCAN", "program": "our DFT code", "energy_above_hull_meV_per_atom": 61, "magnetic_order": "none"}, "notes_on_the_results": {"notes": ["Within 1.5 eV of the Fermi level the density of states, per eV and atom and averaged over about 0.1 eV, is highest (2.21) at −1.30 eV. It stays above half of that from −1.53 to −0.88 eV, which reaches beyond those 1.5 eV. Within 1.5 eV of the Fermi level it is lowest (0.53) at −0.65 eV."]}, "run_times": {"this_property": ["Our DFT code, r²SCAN single point with density of states, 2 runs (10 atoms, 7×7×7 k-mesh, 13×13×13 k-mesh for the density of states): 73 to 79 s each on 16 vCPUs (AMD EPYC).", "Of these, the runs added for the analysis of the shells (methods run: r²SCAN) used 19 vCPU-minutes.", "Of these, the runs added for the analysis of the Fermi level (methods run: r²SCAN) used 21 vCPU-minutes.", "A calculation may also rest on runs that weren't added for it."]}}